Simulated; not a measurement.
{"formula": "KNaNdNbO5", "space_group": "P4/nmm", "property": "electronic permittivity and Born charges", "method": {"name": "HSE06 perturbation theory, with the ions held, on the structure from r²SCAN", "program": "our DFT code", "known_error": "In our tests of HSE06 on 19 crystals without moments, the electronic permittivity was typically 2% from the measured one, and at worst 35% too low, but no tested crystal had 4f in the core."}, "notes": ["The indices and the reflectance, at normal incidence, hold well below the gap and above the vibrations, and the polarisability is by Clausius and Mossotti's relation. A single permittivity is a mean over directions, and the single index and the reflectance follow from the mean electronic permittivity. The principal indices are listed lowest first, and the birefringence is their spread.", "Tensors have x along a and y in the plane of a and b, and a Born tensor is that of the atom at its site's listed position, with a row for each direction of the field. An element's sites are numbered in the structure's order.", "The structure's stability wasn't tested in HSE06.", "The remaining notes are on the crystal's structure and ground state.", "Nd is calculated as trivalent, with its 4f electrons held in the core, so their moment and levels are left out. Its PAW file is pslibrary's, regenerated with an added f projector that was set by agreement with VASP.", "The gap in r²SCAN is usually too narrow, but the 4f levels that are left out, above all Pr's and Tb's, can really lie inside a wide gap, and make the real one narrower still."], "structure": {"origin_choice": 2, "cell": {"a": 5.736, "c": 8.247}, "sites": [["K", "2a", 0.75, 0.25, 0], ["Na", "2c", 0.25, 0.25, 0.2413], ["Nd", "2b", 0.75, 0.25, 0.5], ["Nb", "2c", 0.25, 0.25, 0.7439], ["O", "2c", 0.25, 0.25, 0.9667], ["O", "8j", 0.0199, 0.0199, 0.6725]], "relaxed_in": "r²SCAN", "starting_structure": "a calculated one from the Materials Project"}, "values": {"electronic_permittivity": 3.2, "refractive_index": 1.79, "principal_refractive_indices": [1.757, 1.805, 1.805], "birefringence": 0.048, "reflectance_below_the_gap": 0.08, "electronic_polarisability_Å3_per_formula_unit": 13.7, "electronic_permittivity_tensor": [[3.26, 0, 0], [0, 3.26, 0], [0, 0, 3.09]], "born_charges_e": [{"site": "K", "mean": 1.22, "tensor": [[1.18, 0, 0], [0, 1.18, 0], [0, 0, 1.31]]}, {"site": "Na", "mean": 1.21, "tensor": [[1.23, 0, 0], [0, 1.23, 0], [0, 0, 1.19]]}, {"site": "Nd", "mean": 3.82, "tensor": [[3.99, 0, 0], [0, 3.99, 0], [0, 0, 3.48]]}, {"site": "Nb", "mean": 4.4, "tensor": [[4.82, 0, 0], [0, 4.82, 0], [0, 0, 3.57]]}, {"site": "O1", "mean": -1.85, "tensor": [[-1.13, 0, 0], [0, -1.13, 0], [0, 0, -3.28]]}, {"site": "O2", "mean": -2.2, "tensor": [[-2.52, -0.32, -0.62], [-0.32, -2.52, -0.62], [-0.35, -0.35, -1.57]]}]}, "ground_state": {"method": "r²SCAN", "program": "our DFT code", "energy_above_hull_meV_per_atom": 0, "magnetic_order_without_4f_moments": "none"}, "run_times": {"this_property": ["Our DFT code, HSE06 single point (18 atoms, 8 k-points): 17 s on 16 vCPUs (Intel Xeon).", "Our DFT code, HSE06 DFPT permittivity and Born charges with their ground state (18 atoms, 8 k-points): 1.9 min on 16 vCPUs (AMD EPYC).", "Together these used 34 vCPU-minutes."]}}